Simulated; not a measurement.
{"formula": "Rb3Tl4Cl8", "space_group": "C2/m", "property": "orbital make-up of the electronic states", "method": {"name": "r²SCAN+rVV10, with Löwdin's projections of the states", "program": "our DFT code", "known_error": "In our tests on 61 crystals, our DFT code and VASP agreed within 0.05 eV on a centre and 1 point on a share nine times in ten, but another choice of orbitals often changes a share by 10 to 60% of itself, and typically moves a centre by 0.1 eV, or by 0.3 for an early metal's d and 0.7 for a metal's p."}, "notes": ["Our DFT code projects the states on free atoms' orbitals, made orthogonal by Löwdin's method, and our own script averages over energy, so counts and shares are approximate.", "A shell's centre is the mean energy of the middle 80% of its filled states, over all its element's atoms, and its marks are the means around their 10% and 90% points. Its count includes its share of the bonds, so a formally empty shell has one too.", "Energies are from the valence-band top, and states are counted down to −17 eV. A shell may have gaps between its marks, so its centre is a mean and needn't be a level. Weight in a distant band can pull a mark far out, and the centre too.", "The shares of the highest filled and the lowest empty state are means over any states that are degenerate with them. Those within 0.3 eV can differ, since a flatter band nearby can outweigh that state.", "The rest of the states lies in shells that aren't named, such as most elements' outer s, or in no orbital, as between the atoms. Most metals' empty p shells aren't projected on, so their neighbours' counts and shares take in part of that weight.", "These states are calculated without spin–orbit coupling, which would split Rb 4p and Tl 6p.", "The remaining notes are on the crystal's structure and ground state.", "r²SCAN+rVV10 can choose the wrong magnetic order, or give one to a crystal that really has none."], "caution": "The crystal's structure or ground state is in some doubt; see the notes after the results.", "values": {"filled_shells": {"Rb 4p": {"electrons_per_atom": 6.0, "centre_eV": -9.93, "lower_mark_eV": -10.0, "upper_mark_eV": -9.8}, "Tl 6s": {"electrons_per_atom": 1.8, "centre_eV": -4.01, "lower_mark_eV": -5.5, "upper_mark_eV": -0.8}, "Tl 6p": {"electrons_per_atom": 0.8, "centre_eV": null, "lower_mark_eV": null, "upper_mark_eV": -2.3}, "Cl 3p": {"electrons_per_atom": 5.6, "centre_eV": -2.43, "lower_mark_eV": -3.7, "upper_mark_eV": -1.6}}, "shares_within_0.3_eV_of_the_valence_band_top_percent": {"Cl 3p": 57, "Tl 6s": 39, "the rest": 4}, "shares_within_0.3_eV_of_the_conduction_band_bottom_percent": {"Cl 3p": 54, "Tl 6s": 42, "the rest": 4}, "shares_of_the_highest_filled_state_percent": {"Cl 3p": 58, "Tl 6s": 39, "the rest": 3}, "shares_of_the_lowest_empty_state_percent": {"Cl 3p": 53, "Tl 6s": 42, "the rest": 5}}, "structure": {"cell": {"a": 12.821, "b": 12.836, "c": 9.004, "beta": 134.54}, "sites": [["Rb", "2a", 0, 0, 0], ["Rb", "4f", 0.25, 0.25, 0.5], ["Tl", "2b", 0, 0.5, 0], ["Tl", "2d", 0, 0.5, 0.5], ["Tl", "4e", 0.25, 0.25, 0], ["Cl", "4g", 0, 0.2515, 0], ["Cl", "4h", 0, 0.2771, 0.5], ["Cl", "4i", 0.2776, 0, 0.0525], ["Cl", "4i", 0.2802, 0, 0.5038]], "relaxed_in": "r²SCAN+rVV10", "starting_structure": "a calculated one from the Alexandria database"}, "ground_state": {"method": "r²SCAN+rVV10", "program": "our DFT code", "energy_above_hull_meV_per_atom": 79, "magnetic_order": "antiferromagnetic"}, "notes_on_the_results": {"notes": ["Part of Tl 6p lies far down, among the s bands, which pull its lower mark down to −14.8 eV, and can pull its centre too, which comes out at −5.35 eV, so neither is given as a value.", "The highest energy at which Rb 4p holds most of the states is −9.77 eV, and the next band begins 4.00 eV above that.", "The remaining notes are on the crystal's structure and ground state.", "The ground state's band edges weren't searched for again with spin–orbit coupling, so its gap with that may be too wide.", "In r²SCAN+rVV10, a gap as narrow as this crystal's is often half the real one, or less."]}, "run_times": {"this_property": ["Our DFT code, r²SCAN+rVV10 single point with density of states (30 atoms, 48 k-points, 180-point k-mesh for the density of states, spin-polarised): 5.2 min on 16 vCPUs (Intel Xeon)."]}}